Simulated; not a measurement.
{"formula": "Fe3Al", "space_group": "I4/mmm", "property": "magnetic ground state among collinear orders", "method": {"name": "r²SCAN", "program": "dft", "known_error": "On metals of V to Ni other than oxides and halides in our tests, it told rightly whether a magnet has a net moment or is an antiferromagnet in 82 of 96, made strong magnets' net moments 14% too large on average, and gave moments to 13 of 22 that have no magnetic order. Its competing phases and elements may have used any of our builds. Put on one zero, their energies agreed within 0.13 meV per atom in nine of ten, but about one magnetic run in fifty ended in another state."}, "notes": ["The moments are spins alone, and a site's is that within a sphere whose radius is about 0.4 of its atom's shortest bond.", "A label such as Fe1 counts that element's sites, in the structure's order.", "Moments that are too large can reverse the polarisation's sign, as they do in iron.", "r²SCAN puts the magnetic metals Cr, Fe and Co too low in energy beside many of their compounds, so one that has been made can seem unstable, most of all where that element is among its competing phases.", "In our tests r²SCAN made most magnetic metals' net moments too large, a few by over half. A weak moment can be several times too large, and even a large one may not be real."], "caution": "Some of these results are doubtful; see the notes after them.", "values": {"magnetic_order": "ferromagnetic", "kind_of_order_is_decided_in_this_method": true, "net_moment_μB_per_formula_unit": 7.44, "magnetisation_T": 1.78, "site_moments_μB": {"Fe1": 2.68, "Fe2": 2.6, "Fe3": 2.68, "Al": -0.14}, "spin_polarisation_at_fermi_level_percent": -28, "list_of_orders": [{"order": "parallel spins", "energy_meV_per_magnetic_atom": 0}, {"order": "spins opposed in 1/4 of the Fe2–Fe3 pairs at 2.52 Å, 1/4 of the Fe1–Fe3 pairs at 2.54 Å and none of the Fe3–Fe3 pairs at 3.30 Å", "energy_meV_per_magnetic_atom": 116}, {"order": "spins opposed in half of the Fe2–Fe3 pairs at 2.52 Å, none of the Fe1–Fe3 pairs at 2.54 Å and none of the Fe3–Fe3 pairs at 3.30 Å", "energy_meV_per_magnetic_atom": 134}, {"order": "spins opposed in all of the Fe2–Fe3 pairs at 2.52 Å, none of the Fe1–Fe3 pairs at 2.54 Å and none of the Fe3–Fe3 pairs at 3.30 Å", "energy_meV_per_magnetic_atom": 183}]}, "measured": ["Measured on Fe3Al (phase not stated): saturation magnetisation 1.4 T (13 wt% Al).", "Measured on Fe3Al (Fm-3m): saturation magnetisation 1.1 T (293 K).", "Measured on Fe3Al (Fm-3m): saturation magnetisation 1.4 T.", "Measured on Fe3Al (Fm-3m): saturation moment per atom 1.3 μB."], "structure": {"cell": {"a": 3.861, "c": 13.059}, "sites": [["Fe", "4c", 0, 0.5, 0], ["Fe", "4d", 0, 0.5, 0.25], ["Fe", "4e", 0, 0, 0.1265], ["Al", "4e", 0, 0, 0.3725]], "relaxed_in": "r²SCAN", "starting_structure": "a calculated one from the Alexandria database"}, "ground_state": {"method": "r²SCAN", "program": "dft", "energy_above_hull_meV_per_atom": 30}, "notes_on_the_results": {"notes": ["By their coarse meshes of k-points, the list's energies can be several meV off.", "The polarisation is averaged over about 0.1 eV, and is negative since it favours the minority spin.", "The crystal lies 30 meV per atom above another structure of this formula, one from our own calculations in space group R-3m.", "This is the lowest state found from 21 collinear starts. The list's distances and energies, per Fe, are from rougher runs with fewer k-points, on the structure relaxed from parallel spins. With the two compared states relaxed and with the full k-points, the best other state of short period (spins opposed in half of the Fe2–Fe3 pairs at 2.52 Å, none of Fe1–Fe3 at 2.54 Å and none of Fe3–Fe3 at 3.30 Å) lies 127 meV per Fe higher. An order that turns over less often, as with two layers up and two down, or unevenly, as with one spin in four, lies closer to parallel spins, at +100 meV per Fe with the full k-points, but isn't counted as the best other state. The list leaves out further states, from +177 up."]}}